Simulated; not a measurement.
{"formula": "Na2BaPtH8", "space_group": "P-3m1", "property": "spin–orbit splittings at the band edges", "method": {"name": "r²SCAN with spin–orbit coupling", "program": "dft", "known_error": "In our tests on 11 semiconductors with no atom heavier than tellurium, r²SCAN's split-off energies were typically 5% under the measured ones (in Carrier and Wei, arXiv:cond-mat/0403409), while its gaps are usually too narrow, and its spin splittings have had only one test against measurement (Sakano et al., arXiv:1205.3005)."}, "notes": ["The bands, and so the gap, were made self-consistent with spin–orbit coupling, with no atom moved.", "The crystal has an inversion, which with time reversal keeps every level twofold, so no band's spins are split.", "The remaining notes are on the crystal's structure and ground state.", "The gap in r²SCAN is typically 20 to 30% too narrow, by our tests."], "values": {"r²SCAN_gap_without_the_coupling_eV": 1.53, "r²SCAN_gap_with_the_coupling_eV": 1.55, "valence_top_at": "Γ", "conduction_bottom_at": "M", "valence_spin_splitting_meV": 0, "valence_spin_splitting_coefficient_α_eV_Å": 0, "conduction_spin_splitting_meV": 0, "conduction_spin_splitting_coefficient_α_eV_Å": 0}, "structure": {"cell": {"a": 4.943, "c": 7.419}, "sites": [["Na", "2d", "1/3", "2/3", 0.3612], ["Ba", "1a", 0, 0, 0], ["Pt", "1b", 0, 0, 0.5], ["H", "2d", "1/3", "2/3", 0.0689], ["H", "6i", 0.1545, 0.8455, 0.6297]], "relaxed_in": "r²SCAN", "starting_structure": "a calculated one from the Alexandria database"}, "ground_state": {"method": "r²SCAN", "program": "dft", "energy_above_hull_meV_per_atom": 33, "magnetic_order": "none"}, "notes_on_the_results": {"notes": ["Without the coupling, neither edge is a threefold level that lies clear of the other bands, so no split-off energy is given."]}, "run_times": {"this_property": ["r²SCAN+SOC single point with band energies (12 atoms, 75 k-points, with a search for the band edges over many further k-points): 4 s on 16 vCPUs (AMD EPYC)."]}}